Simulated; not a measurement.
{"formula": "KAuZrSe3", "space_group": "P2_1/m", "property": "Mössbauer parameters", "of": {"nucleus": "197Au"}, "method": {"name": "r²SCAN+rVV10", "program": "dft", "known_error": "Those of linear gold(I) were 11 to 38% too small, and those of square-planar gold(III) up to 1.9 mm/s off, most of all where the measured one is near zero."}, "notes": ["Spin–orbit coupling is left out, which can move the gradients at and beside Au. In our tests it moved some heavy elements' by next to nothing, and Bi's in Bi₂Se₃ by over half."], "caution": "The crystal's structure or ground state is in some doubt; see the notes after the results.", "structure": {"cell": {"a": 8.162, "b": 3.931, "c": 9.975, "beta": 110.01}, "sites": [["K", "2e", 0.2517, 0.25, 0.2874], ["Au", "2e", 0.0758, 0.25, 0.6097], ["Zr", "2e", 0.6937, 0.25, 0.1661], ["Se", "2e", 0.0918, 0.25, 0.8684], ["Se", "2e", 0.5521, 0.25, 0.8703], ["Se", "2e", 0.721, 0.25, 0.4387]], "relaxed_in": "r²SCAN+rVV10", "starting_structure": "a calculated one from the Alexandria database"}, "values": {"sites": {"Au": {"isomer_shift_mm_per_s": null, "quadrupole_splitting_mm_per_s": -0.76, "Vzz_1e21_V_per_m2": -6.98, "asymmetry": 0.45, "Vzz_axis": "at 13° to its shortest bond (to Se)"}}}, "ground_state": {"method": "r²SCAN+rVV10", "program": "dft", "energy_above_hull_meV_per_atom": 7, "magnetic_order": "none"}, "notes_on_the_results": {"notes": ["The parameters are for atoms at rest. Velocities are for the γ ray of 77.3 keV. The splitting has the sign of eQVzz, for the ground level's tabulated quadrupole moment Q of +547 mb (Stone, IAEA, INDC(NDS)-0833, 2021).", "At Au the isomer shift comes out as −1.02 mm/s.", "By Löwdin's projections in the DFT code, Au's d orbitals hold 9.71 electrons, and dxy + dx²−y² − (dxz + dyz)/2 − dz² is +0.04, with z along the axis of Vzz. These counts move charge from anions to cations, so they compare only between sites with like neighbours, and to about 0.03 electron. A positive imbalance makes Vzz more positive, but uneven p orbitals, which aren't counted, often outweigh it.", "The isomer shift is against a source in Pt, from the density at the nucleus by a straight line that is fitted to the measured shifts of 12 sites. It misses those by nearly a fifth of their range, so the shift isn't given as a value.", "The remaining notes are on the crystal's structure and ground state.", "At its size, the gap in r²SCAN+rVV10 is typically 20 to 40% too narrow, by our tests, and can be under half the real one."]}, "run_times": {"this_property": ["r²SCAN+rVV10 single point with electric field gradients (12 atoms, 140 k-points): 63 s on 4 vCPUs (Intel Xeon).", "r²SCAN+rVV10 single point (12 atoms, 140 k-points): 19 s on 16 vCPUs (Intel Xeon).", "Together these used 9.3 vCPU-minutes."]}}